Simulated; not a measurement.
{"formula": "La2YRhO6", "space_group": "P2_1/c", "property": "point defect", "of": {"defect": "O vacancy", "site": ["O", "4e", 0.1536, 0.0382, 0.2612]}, "method": {"name": "r²SCAN supercell at one k-point, searched from several starting structures in PBEsol, corrected for its size, and set against HSE06's band edges", "program": "VASP 6.6.1, with our DFT code for the band edges and the permittivity, our DFT code for the search for higher spins, and pydefect 0.10.1 for the correction", "known_error": "Seven anion vacancies' levels were 0.6 eV from measured ones on average; formation energies were 0.5 eV off for Schottky and Frenkel pairs, nearly all in halides, and a like calculation of neutral oxygen vacancies was 0.8 eV off."}, "notes": ["O₂ is taken as no richer than at 1000 K and 1 bar, and all else is at 0 K.", "The remaining notes are on the crystal's structure and ground state.", "In our tests on compounds of Rh, Ir, Pd, Pt or Au with oxygen or a halogen, the gap in r²SCAN was typically 30 to 50% narrower than HSE06's, which may itself be too wide."], "caution": "Some of these results are doubtful; see the notes after them.", "structure": {"cell": {"a": 5.712, "b": 5.904, "c": 9.88, "beta": 124.25}, "sites": [["La", "4e", 0.2673, 0.0536, 0.7509], ["Y", "2a", 0, 0, 0], ["Rh", "2d", 0.5, 0, 0.5], ["O", "4e", 0.1536, 0.0382, 0.2612], ["O", "4e", 0.2649, 0.6949, 0.0554], ["O", "4e", 0.3678, 0.2098, 0.0563]], "relaxed_in": "r²SCAN", "starting_structure": "a calculated one from the Alexandria database"}, "values": {"host_band_gap_eV": 3.63, "stable_charges": null, "transition_levels": [{"charges": "+2/+1", "above_valence_band_eV": null, "below_conduction_band_eV": null}, {"charges": "+1/0", "above_valence_band_eV": 1.29, "below_conduction_band_eV": 2.34}], "formation_energy_with_fermi_level_at_valence_band_top_eV": {"+2": null, "+1": 1.47, "0": 2.76}, "formation_energy_with_fermi_level_in_mid_gap_eV": 2.76, "growth_for_these_energies": {"favours_the_defect": "most", "chemical_potentials_from_elements_at_0_K_eV": {"O": -1.83}, "in_equilibrium_with": ["the phases into which the crystal would decompose, in its place", "elemental Rh", "solid La₂O₃ from the Materials Project", "solid LaRhO₃ from the Materials Project"]}, "opposite_growth": {"chemical_potentials_from_elements_at_0_K_eV": {"O": -1.1}, "in_equilibrium_with": ["the phases into which the crystal would decompose, in its place", "O₂ gas at 1000 K and 1 bar"], "adds_to_formation_energy_eV": 0.73}, "unpaired_electrons": {"+2": null, "+1": 1, "0": 0}, "capture_of_a_carrier": {"charge_before": 1, "captures": "electron", "zero_phonon_line_eV": 2.34, "relaxation_energy_eV": 0.82, "mean_phonon_energy_meV": 42, "huang_rhys_factor": 19.4, "classical_barrier_to_nonradiative_capture_eV": 0.71, "emission_peak_if_radiative_eV": 1.52, "emission_width_at_300_K_eV": 0.53}}, "ground_state": {"method": "r²SCAN", "program": "our DFT code", "energy_above_hull_meV_per_atom": 32, "magnetic_order": "none"}, "notes_on_the_results": {"notes": ["Charges from +2 to 0 were calculated, in a supercell of 80 atoms whose images lie 11.4 Å apart. There, at one mean-value k-point, away from Γ, VASP relaxed eight defect structures with PBEsol, and then, with r²SCAN, the best at each charge that the defect held. A relaxation stops, often at its first step in the second functional, once it is predicted to gain under 4 meV more in the first or 8 meV in the second, and that gain is counted. One that runs out of steps may have up to 50 meV left. The size correction (after Kumagai and Oba) uses a static permittivity of 21 to 23 by axis. Of three sites it is on the one that is lowest at a charge of +2, by 0.07 and 0.13 eV in PBEsol. Its other charges were started only there, and on another site its levels may differ.", "Aligned by the mean electrostatic potential, HSE06's valence-band top lies 0.99 eV below r²SCAN's, and its conduction-band bottom 0.57 eV above r²SCAN's, whose gap is 2.07 eV with the supercell's settings. Unless it is said below, a deep level stays put while those edges move, so its depth changes by that edge's shift.", "At a charge of +2, with two unpaired electrons and 67% of the atoms' spin on one Rh, its nearest Rh (at first 2.07 Å away) moves about 0.1 Å inwards, its nearest Y (at first 2.22 Å away) moves about 0.1 Å outwards, and its 2 nearest La (at first 2.40 to 2.51 Å away) move about 0.2 Å outwards. At a charge of +1, with one unpaired electron and 65% of the atoms' spin on one Rh, its nearest Rh (at first 2.07 Å away) moves about 0.1 Å inwards, its nearest Y (at first 2.22 Å away) moves about 0.1 Å outwards, and its 2 nearest La (at first 2.40 to 2.51 Å away) move about 0.15 Å outwards. At a charge of 0, its nearest Rh (at first 2.07 Å away) moves about 0.4 Å inwards, its nearest Y (at first 2.22 Å away) moves by under 0.05 Å on average, and its 2 nearest La (at first 2.40 to 2.51 Å away) move about 0.05 Å outwards.", "These energies put the crystal 32 meV per atom above its competing phases of other formulas, so it is taken as level with them, which narrows the chemical potentials' range or fixes them.", "Where a closed shell's last filled and first empty orbitals lay close in energy and were at least partly localised, our DFT code relaxed it in r²SCAN both without spin and as a triplet. For the charge of +2, where they lay 0.46 eV apart, the triplet was then relaxed in VASP too, and there it lies 0.13 eV lower than the closed shell, and so takes its place. So the spin at +2 is unsure in r²SCAN. No state with opposed spins and no net moment was sought.", "At a charge of +1 the defect can capture an electron from the conduction-band bottom, which frees 2.34 eV. The atoms then move, by 4.2 amu^½ Å in mass-weighted distance, and give 0.82 eV to phonons, so the emission peaks at 1.52 eV. Of that relaxation, 0.25 eV is the correction for the cell's size, mostly for the ions' polarisation beyond it. The motion and its forces are only those within the cell. By the forces that set off that motion, the phonons' mean energy is 42 meV, and so the Huang–Rhys factor is 19. That makes the band 0.44 eV wide at half its height in the cold, and 0.53 eV at 300 K. The two states' parabolas cross 0.71 eV up, which is the classical barrier to capture without light. Any error in HSE06's gap passes into these energies. Stiff modes rule the phonons' mean energy, so the Huang–Rhys factor is a lower bound. The electron is taken from its band's edge, though by this method it first traps itself in this crystal, by 0.75 eV, which would lower the zero-phonon line by as much. In our tests in GaN, this method's emission peaks were 0.15 to 0.9 eV too low.", "No run was made at a negative charge, since the search stops where PBEsol shows no level of the defect's own for more electrons, so such a state isn't ruled out.", "This method gives each carrier all of its band edge's move from r²SCAN to HSE06, or none of it, though a carrier may really take a part. Carriers that several atoms near the defect share are given none, which may leave the calculated state too low at a charge of +2 and +1. So the energy at a charge of +2 turns on that, and isn't settled. That leaves the list of stable charges and the level (+2/+1) unsettled.", "These numbers aren't settled, and are only for information. The charges that came out stable are +2, +1 and 0. With the Fermi level at the valence-band top, the formation energy came out at 0.67 eV at a charge of +2. Counted from the valence-band top, the runs put the level (+2/+1) at 0.81 eV.", "Each charge's spin was chosen at a k-point that splits degenerate levels, and in PBEsol unless another came close there or a triplet was run as above, so a higher one may be the true one. In such a compound of Rh, HSE06's gap may be too wide as well as too narrow, and the levels' depths err with it. The edges' error also passes into the formation energies of charged states, and of those with a shallow or localised carrier."]}, "run_times": {"this_property": ["Our DFT code, r²SCAN single point (20 atoms, 36 k-points): 19 s on 4 vCPUs (Intel Xeon).", "Our DFT code, HSE06 single point with band energies (20 atoms, 36 k-points, bands at 6 k-points): 3.5 min on 16 vCPUs (Intel Xeon).", "Our DFT code, r²SCAN single point with band energies (20 atoms, 80 k-points, bands at 4 k-points): 24 s on 4 vCPUs (Intel Xeon).", "Our DFT code, r²SCAN DFPT Γ-point phonons, permittivity and Born charges with their ground state (20 atoms, 60 k-points, further k-points of its own for the field's response): 96 s on 16 vCPUs (Intel Xeon).", "pydefect, finite-size charge corrections, 11 runs: 2 to 3 s each on 4 vCPUs, summing to 26 s.", "Our DFT code, r²SCAN relaxation of a supercell's atoms, to compare its spins, 2 runs (79 atoms, 1 k-point): 3.0 min (2 steps) and 13 min (spin-polarised, 5 steps) on 4 vCPUs (Intel Xeon).", "Its runs, timed or not, include those on the perfect crystal, and any on an element, but not those behind its hull of competing phases."]}}